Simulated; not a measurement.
{"subject": "Diffusion of the Hf interstitial, at charge +4, along the (110) twin boundary of HfO2 (monoclinic)", "series": ["Interstitials diffusing along the (110) twin boundary of HfO2 (monoclinic), in which the moving element or its charge changes", "Diffusion of the Hf interstitial, at charge +4, along grain boundaries of HfO2 (monoclinic), in which the boundary changes"], "method": "Plane-wave PAW r²SCAN, at a cutoff of 540 eV, with no spin–orbit coupling, zero-point energy, tunnelling or entropy. The periodic cell has 324 sites and one defect, 9.5 Å from its images. Its size is fixed, as are the atoms at its second boundary, 16.4 Å away. The perfect crystal's cell has 240 sites, and meshes that are about as dense. A learned potential proposed the defect's forms and the hops between them, some of several atoms at once, within about 4.5 Å of the boundary. An optimiser of ours then relaxed on r²SCAN's forces the forms that might be lowest, and the forms and saddles of the lowest routes, aiming at 0.03 eV/Å, on 2 k-points and with a Gaussian smearing of 0.01 eV. Those runs had no spin. For some lesser hop it found only a path that stays under the route's top, and no saddle. Hops in which atoms pass from site to site in a ring round the cell were left out. Each relaxed hop was traced from end to end, in steps that move no atom by more than about 0.7 Å, so a short one may have no points but its ends and its top. No frequencies were calculated. Each energy is a single point on 2 k-points, with a search for lower electronic states, extrapolated from a smearing of 0.01 eV. In the hybrids that search is the program's lighter one. The other methods are such single points on r²SCAN's deciding structures, on 2 k-points, scaled to their own volume of HfO2: HSE06 (510 eV, lengths × 1), DD-PBE0 (510 eV, lengths × 1.001) and PBEsol (510 eV, lengths × 0.9974). Lengths, charges and moments are r²SCAN's. DD-PBE0 is a dielectric-dependent hybrid, whose share of exact exchange, 0.22, is one over r²SCAN's electronic permittivity of the host. The cell's charge is fixed, on a uniform background, with no correction for its images. Levels are means over the k-points, counted from the perfect crystal's valence edge. One with little share near the defect is the host's. The cell's charge bends the bands, and so shifts them by tenths of an eV or more. A route is a chain of hops that carries the defect on without end, at least partly along the named direction, and its migration barrier is its highest point over that defect's lowest form. Of the host's atoms only Hf was sent from site to site, so forms and routes with antisites weren't sought, though any that turned up count. They could raise or lower the barrier. The clean boundary has the crystal's composition, and a strongly bound defect may mean that a real one doesn't. Each migration barrier counts from the lowest state in its own cell, so where the boundary binds the mover it can have a higher one than the crystal and still carry more.", "known_errors": "In random cases with a gap, a second search, twice as hard and on another potential, changed the easiest direction's value by 0.14 eV on average (10% of the mean value), and by over 0.1 eV in 2 of 12, and the other direction's by 0.05 eV on average (3% of the mean value), and by over 0.1 eV in 1 of 10. In tests, mostly of metals' grain boundaries, a new search in a cell of about twice the area changed the easiest direction's value by 0.15 eV on average (8% of the mean value), and by over 0.1 eV in 7 of 12, and the other direction's by 0.13 eV on average (6% of the mean value), and by over 0.1 eV in 3 of 11. One ordered boundary or interface at 0 K isn't a real one, which is more disordered and has many routes.", "lab_check": "This sort missed its lab check, of migration barriers in oxides. The mean error of r²SCAN was 2.69 eV for 6 measured activation energies, none in HfO₂ (75% of their size, with all of ours too low). Differences between movers in one oxide were off by 2.33 eV, or 166% of their measured size. A measured one can include the cost of forming the defect, which a migration barrier doesn't.", "clean_boundary": {"method": "r²SCAN", "crystal": "monoclinic", "disorientation_deg": 91.54, "energy_J_m2": 0.547, "excess_volume_A": 0.09, "roomiest_hole_radius_A": 2.13, "roomiest_hole_radius_in_the_bulk_A": 2.03, "repeat_in_coincidence_cells": 1, "found_by": "A search of 1,166 trials on interatomic potentials, ranked by the learned PET-MAD, varied the grains' slide, the boundary's number of atoms and its repeat, at the crystal's composition. r²SCAN relaxed the lowest candidates, and this is the lowest of those that ended soundly, or the simplest that ties with it. A candidate whose thin grains transformed to their middles fell lower, so this form is metastable in this cell."}, "gap_of_the_perfect_crystal_eV": {"r²SCAN": 4.59, "HSE06": 5.68, "DD-PBE0": 6.15, "PBEsol": 4.0}, "in_the_perfect_crystal": [{"defect": "the Hf interstitial", "searched": {"PET-MAD": {"starts": 89, "forms": 9, "paths": 125}, "r²SCAN": {"forms": 8, "paths": 2, "further_tops_looked_at": 3}}, "forms": [{"form": "A", "Hf_atom_farthest_off_a_site": {"neighbours_A": {"O": [1.97, 1.99, 2.05, 2.08, 2.13, 2.31]}, "next_atom_beyond_those_A": 2.48, "Voronoi_volume_A3": 8.9, "from_the_nearest_Hf_site_A": 2.15, "Bader_charge_e": 2.5}, "host_atoms_well_off_their_sites": 1, "levels": {"r²SCAN": {"highest_filled": {"eV": -0.02, "share_near_the_defect": 0.0}, "lowest_empty": {"eV": 3.37, "share_near_the_defect": 0.79}}, "HSE06": {"highest_filled": {"eV": -0.01, "share_near_the_defect": 0.0}, "lowest_empty": {"eV": 4.39, "share_near_the_defect": 0.8}}}, "over_the_lowest_form_eV": {"r²SCAN": 0.0}}, {"form": "B", "Hf_atom_farthest_off_a_site": {"neighbours_A": {"O": [1.99, 2.02, 2.04, 2.06, 2.12, 2.28, 2.37]}, "next_atom_beyond_those_A": 2.82, "Voronoi_volume_A3": 8.7, "from_the_nearest_Hf_site_A": 1.96, "Bader_charge_e": 2.54}, "host_atoms_well_off_their_sites": 2, "levels": {"r²SCAN": {"highest_filled": {"eV": -0.03, "share_near_the_defect": 0.01}, "lowest_empty": {"eV": 3.85, "share_near_the_defect": 0.71}}}, "over_the_lowest_form_eV": {"r²SCAN": 0.32}}, {"form": "C", "Hf_atom_farthest_off_a_site": {"neighbours_A": {"O": [1.99, 1.99, 2.0, 2.01, 2.17, 2.22]}, "next_atom_beyond_those_A": 2.76, "Voronoi_volume_A3": 8.8, "from_the_nearest_Hf_site_A": 2.26, "Bader_charge_e": 2.55}, "host_atoms_well_off_their_sites": 1, "levels": {"r²SCAN": {"highest_filled": {"eV": -0.02, "share_near_the_defect": 0.01}, "lowest_empty": {"eV": 3.4, "share_near_the_defect": 0.77}}}, "over_the_lowest_form_eV": {"r²SCAN": 0.47}}, {"form": "D", "Hf_atom_farthest_off_a_site": {"neighbours_A": {"O": [1.95, 1.97, 2.06, 2.12, 2.28, 2.29, 2.39]}, "next_atom_beyond_those_A": 2.64, "Voronoi_volume_A3": 9.1, "from_the_nearest_Hf_site_A": 2.08, "Bader_charge_e": 2.55}, "host_atoms_well_off_their_sites": 2, "levels": {"r²SCAN": {"highest_filled": {"eV": -0.03, "share_near_the_defect": 0.02}, "lowest_empty": {"eV": 3.6, "share_near_the_defect": 0.77}}}, "over_the_lowest_form_eV": {"r²SCAN": 1.41}}, {"form": "E", "Hf_atom_farthest_off_a_site": {"neighbours_A": {"O": [1.94, 1.97, 2.08, 2.15, 2.17, 2.25, 2.49]}, "next_atom_beyond_those_A": 2.79, "Voronoi_volume_A3": 9.0, "from_the_nearest_Hf_site_A": 2.14, "Bader_charge_e": 2.56}, "host_atoms_well_off_their_sites": 2, "levels": {"r²SCAN": {"highest_filled": {"eV": -0.03, "share_near_the_defect": 0.02}, "lowest_empty": {"eV": 3.78, "share_near_the_defect": 0.79}}}, "over_the_lowest_form_eV": {"r²SCAN": 1.48}}, {"form": "F", "Hf_atom_farthest_off_a_site": {"neighbours_A": {"O": [1.96, 1.99, 2.03, 2.05, 2.06, 2.39]}, "next_atom_beyond_those_A": 2.87, "Voronoi_volume_A3": 9.2, "from_the_nearest_Hf_site_A": 1.82, "Bader_charge_e": 2.53}, "host_atoms_well_off_their_sites": 3, "levels": {"r²SCAN": {"highest_filled": {"eV": -0.03, "share_near_the_defect": 0.01}, "lowest_empty": {"eV": 3.59, "share_near_the_defect": 0.78}}}, "over_the_lowest_form_eV": {"r²SCAN": 1.59}}, {"form": "G", "Hf_atom_farthest_off_a_site": {"neighbours_A": {"O": [1.94, 1.99, 2.05, 2.12, 2.15, 2.23]}, "next_atom_beyond_those_A": 2.62, "Voronoi_volume_A3": 9.1, "from_the_nearest_Hf_site_A": 2.08, "Bader_charge_e": 2.52}, "host_atoms_well_off_their_sites": 2, "levels": {"r²SCAN": {"highest_filled": {"eV": 0.04, "share_near_the_defect": 0.01}, "lowest_empty": {"eV": 3.38, "share_near_the_defect": 0.81}}}, "over_the_lowest_form_eV": {"r²SCAN": 1.73}}, {"form": "H", "Hf_atom_farthest_off_a_site": {"neighbours_A": {"O": [1.97, 2.0, 2.04, 2.06, 2.15, 2.19]}, "next_atom_beyond_those_A": 2.7, "Voronoi_volume_A3": 9.1, "from_the_nearest_Hf_site_A": 2.17, "Bader_charge_e": 2.54}, "host_atoms_well_off_their_sites": 2, "levels": {"r²SCAN": {"highest_filled": {"eV": 0.02, "share_near_the_defect": 0.05}, "lowest_empty": {"eV": 3.72, "share_near_the_defect": 0.79}}}, "over_the_lowest_form_eV": {"r²SCAN": 1.92}}], "main_hops": [{"hop": 1, "between_forms": ["G", "A"], "atoms_that_move_A": [["Hf", 1.94]], "Hf_at_the_top": {"neighbours_A": {"O": [1.91, 1.99, 2.01, 2.05, 2.15]}, "next_atom_beyond_those_A": 2.78, "Voronoi_volume_A3": 9.8, "Bader_charge_e": 2.51}, "levels": {"r²SCAN": {"highest_filled": {"eV": -0.01, "share_near_the_defect": 0.13}, "lowest_empty": {"eV": 3.5, "share_near_the_defect": 0.9}}, "HSE06": {"highest_filled": {"eV": -0.01, "share_near_the_defect": 0.13}, "lowest_empty": {"eV": 4.49, "share_near_the_defect": 0.91}}}, "top_over_its_two_ends_eV": {"r²SCAN": [0.5, 2.23]}, "top_over_the_lowest_form_eV": {"r²SCAN": 2.23}}, {"hop": 2, "between_forms": ["A", "G"], "atoms_that_move_A": [["Hf", 1.52], ["Hf", 1.17]], "Hf_at_the_top": {"neighbours_A": {"O": [1.91, 1.95, 2.04, 2.12]}, "next_atom_beyond_those_A": 2.53, "Voronoi_volume_A3": 10.6, "Bader_charge_e": 2.63}, "levels": {"r²SCAN": {"highest_filled": {"eV": -0.02, "share_near_the_defect": 0.12}, "lowest_empty": {"eV": 3.2, "share_near_the_defect": 0.88}}, "HSE06": {"highest_filled": {"eV": -0.01, "share_near_the_defect": 0.1}, "lowest_empty": {"eV": 4.22, "share_near_the_defect": 0.88}}}, "top_over_its_two_ends_eV": {"r²SCAN": [2.28, 0.55]}, "top_over_the_lowest_form_eV": {"r²SCAN": 2.28}}], "lowest_route_in_any_direction": {"hops_in_a_repeat": 3, "repeat_A": 5.11, "highest_hop": 2, "migration_barrier_eV": {"r²SCAN": 2.28, "HSE06": 2.28, "DD-PBE0": 2.26, "PBEsol": 2.18}}}], "at_the_boundary": [{"defect": "the Hf interstitial", "searched": {"PET-MAD": {"starts": 203, "forms": 33, "paths": 448}, "r²SCAN": {"forms": 20, "paths": 7, "further_tops_looked_at": 13}}, "forms": [{"form": "A", "Hf_atom_farthest_off_a_site": {"height_A": 0.29, "neighbours_A": {"O": [1.96, 2.08, 2.08, 2.1, 2.12, 2.24, 2.31]}, "next_atom_beyond_those_A": 2.92, "Voronoi_volume_A3": 8.8, "from_the_nearest_Hf_site_A": 1.64, "Bader_charge_e": 2.59}, "host_atoms_well_off_their_sites": 2, "levels": {"r²SCAN": {"highest_filled": {"eV": 0.33, "share_near_the_defect": 0.0}, "lowest_empty": {"eV": 3.61, "share_near_the_defect": 0.63}}, "HSE06": {"highest_filled": {"eV": 0.35, "share_near_the_defect": 0.0}, "lowest_empty": {"eV": 4.61, "share_near_the_defect": 0.64}}}, "over_the_lowest_form_eV": {"r²SCAN": 0.0}}, {"form": "B", "Hf_atom_farthest_off_a_site": {"height_A": 3.95, "neighbours_A": {"O": [1.97, 2.07, 2.08, 2.1, 2.13, 2.18, 2.29]}, "next_atom_beyond_those_A": 2.91, "Voronoi_volume_A3": 8.7, "from_the_nearest_Hf_site_A": 1.71, "Bader_charge_e": 2.59}, "host_atoms_well_off_their_sites": 2, "levels": {"r²SCAN": {"highest_filled": {"eV": 0.4, "share_near_the_defect": 0.0}, "lowest_empty": {"eV": 3.59, "share_near_the_defect": 0.63}}}, "over_the_lowest_form_eV": {"r²SCAN": 0.36}}, {"form": "C", "Hf_atom_farthest_off_a_site": {"height_A": 1.98, "neighbours_A": {"O": [1.99, 2.05, 2.09, 2.1, 2.17, 2.2, 2.27]}, "next_atom_beyond_those_A": 2.78, "Voronoi_volume_A3": 8.8, "from_the_nearest_Hf_site_A": 1.98, "Bader_charge_e": 2.55}, "host_atoms_well_off_their_sites": 1, "levels": {"r²SCAN": {"highest_filled": {"eV": 0.29, "share_near_the_defect": 0.0}, "lowest_empty": {"eV": 3.64, "share_near_the_defect": 0.74}}}, "over_the_lowest_form_eV": {"r²SCAN": 1.22}}, {"form": "D", "Hf_atom_farthest_off_a_site": {"height_A": 1.98, "neighbours_A": {"O": [1.99, 2.05, 2.09, 2.1, 2.17, 2.2, 2.27]}, "next_atom_beyond_those_A": 2.78, "Voronoi_volume_A3": 8.8, "from_the_nearest_Hf_site_A": 1.98, "Bader_charge_e": 2.55}, "host_atoms_well_off_their_sites": 1, "levels": {"r²SCAN": {"highest_filled": {"eV": 0.29, "share_near_the_defect": 0.0}, "lowest_empty": {"eV": 3.63, "share_near_the_defect": 0.74}}}, "over_the_lowest_form_eV": {"r²SCAN": 1.22}}, {"form": "E", "Hf_atom_farthest_off_a_site": {"height_A": 0.15, "neighbours_A": {"O": [1.96, 2.0, 2.09, 2.14, 2.16, 2.27, 2.45]}, "next_atom_beyond_those_A": 3.01, "Voronoi_volume_A3": 9.1, "from_the_nearest_Hf_site_A": 2.18, "Bader_charge_e": 2.59}, "host_atoms_well_off_their_sites": 2, "levels": {"r²SCAN": {"highest_filled": {"eV": 0.26, "share_near_the_defect": 0.0}, "lowest_empty": {"eV": 3.94, "share_near_the_defect": 0.58}}}, "over_the_lowest_form_eV": {"r²SCAN": 1.35}}, {"form": "F", "Hf_atom_farthest_off_a_site": {"height_A": 1.95, "neighbours_A": {"O": [1.99, 2.02, 2.07, 2.12, 2.16, 2.19, 2.37]}, "next_atom_beyond_those_A": 2.71, "Voronoi_volume_A3": 9.0, "from_the_nearest_Hf_site_A": 1.98, "Bader_charge_e": 2.53}, "host_atoms_well_off_their_sites": 1, "levels": {"r²SCAN": {"highest_filled": {"eV": 0.3, "share_near_the_defect": 0.0}, "lowest_empty": {"eV": 3.17, "share_near_the_defect": 0.78}}}, "over_the_lowest_form_eV": {"r²SCAN": 1.37}}, {"form": "G", "Hf_atom_farthest_off_a_site": {"height_A": 0.17, "neighbours_A": {"O": [1.99, 2.0, 2.11, 2.15, 2.16, 2.18, 2.5]}, "next_atom_beyond_those_A": 2.94, "Voronoi_volume_A3": 9.2, "from_the_nearest_Hf_site_A": 2.17, "Bader_charge_e": 2.6}, "host_atoms_well_off_their_sites": 3, "levels": {"r²SCAN": {"highest_filled": {"eV": 0.3, "share_near_the_defect": 0.0}, "lowest_empty": {"eV": 3.85, "share_near_the_defect": 0.64}}}, "over_the_lowest_form_eV": {"r²SCAN": 1.46}}, {"form": "H", "Hf_atom_farthest_off_a_site": {"height_A": 3.54, "neighbours_A": {"O": [2.01, 2.01, 2.02, 2.06, 2.08, 2.15]}, "next_atom_beyond_those_A": 2.91, "Voronoi_volume_A3": 8.7, "from_the_nearest_Hf_site_A": 1.66, "Bader_charge_e": 2.57}, "host_atoms_well_off_their_sites": 4, "levels": {"r²SCAN": {"highest_filled": {"eV": 0.37, "share_near_the_defect": 0.0}, "lowest_empty": {"eV": 3.71, "share_near_the_defect": 0.75}}}, "over_the_lowest_form_eV": {"r²SCAN": 1.54}}, {"form": "I", "Hf_atom_farthest_off_a_site": {"height_A": 3.32, "neighbours_A": {"O": [2.01, 2.05, 2.06, 2.11, 2.13, 2.15, 2.3]}, "next_atom_beyond_those_A": 2.88, "Voronoi_volume_A3": 8.7, "from_the_nearest_Hf_site_A": 2.1, "Bader_charge_e": 2.57}, "host_atoms_well_off_their_sites": 1, "levels": {"r²SCAN": {"highest_filled": {"eV": 0.39, "share_near_the_defect": 0.0}, "lowest_empty": {"eV": 3.45, "share_near_the_defect": 0.74}}}, "over_the_lowest_form_eV": {"r²SCAN": 1.58}}, {"form": "J", "Hf_atom_farthest_off_a_site": {"height_A": 1.78, "neighbours_A": {"O": [2.01, 2.08, 2.08, 2.09, 2.1, 2.13]}, "next_atom_beyond_those_A": 2.65, "Voronoi_volume_A3": 9.3, "from_the_nearest_Hf_site_A": 2.14, "Bader_charge_e": 2.56}, "host_atoms_well_off_their_sites": 2, "levels": {"r²SCAN": {"highest_filled": {"eV": 0.29, "share_near_the_defect": 0.0}, "lowest_empty": {"eV": 3.4, "share_near_the_defect": 0.76}}}, "over_the_lowest_form_eV": {"r²SCAN": 2.18}}], "main_hops": [{"hop": 1, "between_forms": ["A", "A"], "atoms_that_move_A": [["Hf", 2.49], ["Hf", 1.77], ["Hf", 1.3]], "Hf_at_the_top": {"height_A": 0.15, "neighbours_A": {"O": [2.0, 2.01, 2.04, 2.07, 2.07, 2.2]}, "next_atom_beyond_those_A": 2.82, "Voronoi_volume_A3": 8.9, "Bader_charge_e": 2.55}, "levels": {"r²SCAN": {"highest_filled": {"eV": 0.33, "share_near_the_defect": 0.0}, "lowest_empty": {"eV": 3.66, "share_near_the_defect": 0.81}}, "HSE06": {"highest_filled": {"eV": 0.35, "share_near_the_defect": 0.0}, "lowest_empty": {"eV": 4.66, "share_near_the_defect": 0.82}}}, "top_over_its_two_ends_eV": {"r²SCAN": [1.62, 1.62]}, "top_over_the_lowest_form_eV": {"r²SCAN": 1.62}}, {"hop": 2, "between_forms": ["A", "E"], "atoms_that_move_A": [["Hf", 1.53], ["Hf", 0.91], ["O", 0.9]], "Hf_at_the_top": {"height_A": 1.98, "neighbours_A": {"O": [1.96, 1.99, 2.05, 2.06, 2.3]}, "next_atom_beyond_those_A": 2.77, "Voronoi_volume_A3": 10.5, "Bader_charge_e": 2.65}, "levels": {"r²SCAN": {"highest_filled": {"eV": 0.32, "share_near_the_defect": 0.0}, "lowest_empty": {"eV": 3.79, "share_near_the_defect": 0.86}}}, "top_over_its_two_ends_eV": {"r²SCAN": [1.66, 0.31]}, "top_over_the_lowest_form_eV": {"r²SCAN": 1.66}}, {"hop": 3, "between_forms": ["J", "D"], "atoms_that_move_A": [["Hf", 1.39]], "Hf_at_the_top": {"height_A": 0.12, "neighbours_A": {"O": [1.92, 2.01, 2.08, 2.12, 2.14]}, "next_atom_beyond_those_A": 2.69, "Voronoi_volume_A3": 9.9, "Bader_charge_e": 2.69}, "levels": {"r²SCAN": {"highest_filled": {"eV": 0.3, "share_near_the_defect": 0.0}, "lowest_empty": {"eV": 3.41, "share_near_the_defect": 0.79}}}, "top_over_its_two_ends_eV": {"r²SCAN": [0.48, 1.44]}, "top_over_the_lowest_form_eV": {"r²SCAN": 2.66}}, {"hop": 4, "between_forms": ["E", "D"], "atoms_that_move_A": [["Hf", 2.07]], "Hf_at_the_top": {"height_A": 0.74, "neighbours_A": {"O": [1.93, 1.96, 2.03, 2.08, 2.33, 2.42]}, "next_atom_beyond_those_A": 2.93, "Voronoi_volume_A3": 9.7, "Bader_charge_e": 2.58}, "levels": {"r²SCAN": {"highest_filled": {"eV": 0.3, "share_near_the_defect": 0.0}, "lowest_empty": {"eV": 3.39, "share_near_the_defect": 0.88}}}, "top_over_its_two_ends_eV": {"r²SCAN": [1.36, 1.5]}, "top_over_the_lowest_form_eV": {"r²SCAN": 2.72}}, {"hop": 5, "between_forms": ["A", "J"], "atoms_that_move_A": [["Hf", 1.82]], "Hf_at_the_top": {"height_A": 1.09, "neighbours_A": {"O": [1.96, 2.01, 2.02, 2.03, 2.14]}, "next_atom_beyond_those_A": 2.66, "Voronoi_volume_A3": 9.8, "Bader_charge_e": 2.56}, "levels": {"r²SCAN": {"highest_filled": {"eV": 0.3, "share_near_the_defect": 0.0}, "lowest_empty": {"eV": 3.07, "share_near_the_defect": 0.86}}, "HSE06": {"highest_filled": {"eV": 0.33, "share_near_the_defect": 0.0}, "lowest_empty": {"eV": 4.06, "share_near_the_defect": 0.86}}}, "top_over_its_two_ends_eV": {"r²SCAN": [3.12, 0.94]}, "top_over_the_lowest_form_eV": {"r²SCAN": 3.12}}], "lowest_route_along_[001]": {"hops_in_a_repeat": 1, "repeat_A": {"[001]": 5.3, "normal to [001]": 0.0}, "highest_hop": 1, "migration_barrier_eV": {"r²SCAN": 1.62, "HSE06": 1.61, "DD-PBE0": 1.59, "PBEsol": 1.61}}, "lowest_route_along_the_normal_to_[001]": {"hops_in_a_repeat": 8, "repeat_A": {"[001]": 11.43, "normal to [001]": 7.23}, "highest_hop": 5, "migration_barrier_eV": {"r²SCAN": 3.12, "HSE06": 3.19, "DD-PBE0": 3.17, "PBEsol": 2.95}}}], "result": {"in the perfect crystal": {"migration_barrier_eV": {"r²SCAN": 2.28, "HSE06": 2.28, "DD-PBE0": 2.26, "PBEsol": 2.18}}, "along [001]": {"migration_barrier_eV": {"r²SCAN": 1.62, "HSE06": 1.61, "DD-PBE0": 1.59, "PBEsol": 1.61}}, "along the normal to [001]": {"migration_barrier_eV": {"r²SCAN": 3.12, "HSE06": 3.19, "DD-PBE0": 3.17, "PBEsol": 2.95}}, "easiest_direction_less_the_perfect_crystal_eV": {"r²SCAN": -0.66, "HSE06": -0.67, "DD-PBE0": -0.66, "PBEsol": -0.57}, "agreement": "The methods agree on the sign. In r²SCAN, HSE06, DD-PBE0 and PBEsol the migration barrier is lower along the boundary. They span 0.10 eV, or 15% of the largest. A charged cell gives no segregation energy, so this doesn't say whether the boundary carries more or less than the crystal. A barrier can be higher only because the defect is bound.", "log10_rates": {"about": "The common logarithm of (kT/h) exp(−E/kT), per second, with that migration barrier as E. The prefactor is assumed, and entropies and correlation are left out, so it may be off by a few powers of ten. It's for a defect that is already there.", "at_400_C": {"easiest direction": {"r²SCAN": 1.0, "HSE06": 1.1, "DD-PBE0": 1.2, "PBEsol": 1.1, "spread": 0.2}, "perfect crystal": {"r²SCAN": -3.9, "HSE06": -3.9, "DD-PBE0": -3.8, "PBEsol": -3.2, "spread": 0.7}}, "at_1000_C": {"easiest direction": {"r²SCAN": 7.0, "HSE06": 7.1, "DD-PBE0": 7.1, "PBEsol": 7.1, "spread": 0.1}, "perfect crystal": {"r²SCAN": 4.4, "HSE06": 4.4, "DD-PBE0": 4.5, "PBEsol": 4.8, "spread": 0.4}}}}, "structures": {"of": "the Hf interstitial, at the boundary, relaxed in r²SCAN", "cell_A": [[9.7484, 7.2311, 0.0], [-6.1364, 7.2311, 0.0], [0.0, 0.0, 32.7046]], "boundary_at_z_A": 16.35, "symbols": "O O O O O O O O O O O O O O O O O O O O O O O O O O O O O O Hf Hf Hf Hf Hf Hf Hf Hf Hf Hf Hf Hf O O O O O O O O O O O O O O O O O O O O O O O O O O O O O O O O O O O O O O O O O O O O O O O O O O O O O O O O O O O O O O O O O O O O O O O O O O O O O O O O O O O O O O O O O O O O O O O O O O O O O O O O O O O O O O O O O O O O O O O O O O O O O O O O O O O O O O O O O O O O O O O O O O O O O O O O O O O O O O O O O O O O O O O O O O O O O O O O O O O O O O O O O O Hf Hf Hf Hf Hf Hf Hf Hf Hf Hf Hf Hf Hf Hf Hf Hf Hf Hf Hf Hf Hf Hf Hf Hf Hf Hf Hf Hf Hf Hf Hf Hf Hf Hf Hf Hf Hf Hf Hf Hf Hf Hf Hf Hf Hf Hf Hf Hf Hf Hf Hf Hf Hf Hf Hf Hf Hf Hf Hf Hf Hf Hf Hf Hf Hf Hf Hf Hf Hf Hf Hf Hf Hf Hf Hf Hf Hf Hf Hf Hf Hf Hf Hf Hf Hf Hf Hf Hf Hf Hf Hf Hf Hf Hf Hf Hf Hf", "lowest_form_A": [[3.87, 0.85, 0.01], [1.18, 1.12, 0.36], [-0.11, 6.23, 1.72], [2.53, 6.29, 1.74], [2.33, 3.21, 1.88], [1.91, 6.83, 30.82], [2.95, 2.68, 30.96], [0.32, 2.62, 30.99], [0.76, 4.74, 32.35], [3.45, 4.46, 32.7], [3.03, 8.08, 0.01], [0.34, 8.35, 0.36], [-0.95, 13.46, 1.72], [1.69, 13.52, 1.74], [1.49, 10.44, 1.88], [1.07, 14.06, 30.82], [2.11, 9.91, 30.96], [-0.53, 9.85, 30.99], [-0.08, 11.97, 32.35], [2.61, 11.69, 32.7], [8.32, 8.08, 0.01], [5.64, 8.35, 0.36], [4.35, 13.46, 1.72], [6.98, 13.52, 1.74], [6.78, 10.44, 1.88], [6.36, 14.06, 30.82], [7.4, 9.91, 30.96], [4.77, 9.85, 30.99], [5.22, 11.97, 32.35], [7.9, 11.69, 32.7], [1.39, 6.67, 0.08], [4.88, 0.76, 1.82], [4.46, 4.38, 30.88], [1.81, 3.05, 32.62], [0.55, 13.9, 0.08], [4.03, 8.0, 1.82], [3.61, 11.61, 30.88], [0.97, 10.28, 32.62], [5.84, 13.9, 0.08], [9.33, 8.0, 1.82], [8.91, 11.61, 30.88], [6.26, 10.28, 32.62], [-0.29, 2.84, 2.08], [1.17, 1.02, 3.24], [3.85, 0.56, 3.66], [0.05, 4.76, 3.81], [2.72, 4.75, 3.84], [2.53, 2.61, 5.26], [-0.12, 2.55, 5.3], [1.38, 6.86, 5.44], [4.01, 6.33, 5.96], [0.38, 4.57, 6.77], [3.02, 4.01, 7.29], [0.03, 1.11, 7.45], [2.67, 1.07, 7.48], [1.67, 6.13, 8.86], [4.32, 6.09, 8.94], [1.32, 3.18, 9.02], [3.96, 2.63, 9.61], [0.3, 0.85, 10.46], [2.94, 0.39, 10.93], [4.47, 4.63, 11.08], [1.83, 4.59, 11.05], [1.64, 2.47, 12.48], [4.29, 2.51, 12.65], [0.63, 6.54, 12.63], [3.27, 6.19, 13.1], [4.48, 4.29, 14.67], [1.88, 4.17, 14.39], [1.8, 1.0, 14.61], [4.65, 0.9, 14.56], [3.08, 6.18, 15.99], [0.28, 6.67, 16.41], [0.96, 2.88, 16.32], [3.51, 2.29, 16.66], [4.23, 4.59, 17.96], [1.58, 4.61, 18.0], [2.96, 0.15, 18.05], [5.37, 0.8, 18.58], [3.72, 2.56, 19.49], [1.01, 3.18, 19.99], [4.05, 6.04, 20.11], [1.44, 6.07, 20.3], [2.36, 1.01, 21.59], [5.02, 1.08, 21.62], [2.73, 3.92, 21.76], [0.07, 4.53, 22.34], [3.62, 6.26, 23.06], [0.99, 6.88, 23.69], [4.84, 2.49, 23.77], [2.19, 2.56, 23.81], [2.34, 4.71, 25.22], [-0.31, 4.75, 25.26], [3.52, 0.43, 25.4], [0.87, 0.98, 25.93], [4.49, 2.74, 26.74], [1.85, 3.26, 27.25], [-0.49, 6.19, 27.4], [2.16, 6.24, 27.44], [3.18, 1.14, 28.86], [0.51, 1.15, 28.89], [3.45, 4.18, 29.04], [0.77, 4.64, 29.46], [-0.7, 6.46, 30.61], [-1.13, 10.07, 2.08], [0.33, 8.25, 3.24], [3.0, 7.79, 3.66], [-0.79, 11.99, 3.81], [1.88, 11.98, 3.84], [1.69, 9.84, 5.27], [-0.96, 9.79, 5.31], [0.53, 14.09, 5.45], [3.17, 13.56, 5.96], [-0.47, 11.8, 6.78], [2.17, 11.26, 7.31], [-0.82, 8.34, 7.45], [1.83, 8.3, 7.47], [0.82, 13.37, 8.89], [3.48, 13.32, 8.95], [0.48, 10.41, 9.05], [3.13, 9.87, 9.59], [-0.55, 8.08, 10.47], [2.1, 7.62, 10.86], [3.62, 11.88, 11.11], [0.98, 11.83, 11.08], [0.79, 9.72, 12.51], [3.45, 9.73, 12.6], [-0.29, 13.78, 12.74], [2.38, 13.41, 13.12], [3.65, 11.55, 14.54], [1.07, 11.27, 14.52], [1.06, 8.13, 14.5], [3.67, 8.21, 14.64], [2.3, 13.42, 15.98], [-0.39, 13.77, 16.39], [0.02, 9.51, 16.44], [2.87, 9.73, 16.72], [3.36, 11.84, 18.06], [0.75, 11.73, 17.96], [1.85, 7.54, 18.25], [4.49, 8.04, 18.56], [2.88, 9.82, 19.55], [0.22, 10.38, 20.03], [3.2, 13.4, 20.06], [0.54, 13.31, 20.2], [1.53, 8.26, 21.61], [4.19, 8.28, 21.64], [1.86, 11.22, 21.78], [-0.79, 11.74, 22.32], [2.8, 13.53, 23.05], [0.14, 14.08, 23.66], [3.99, 9.75, 23.75], [1.36, 9.79, 23.83], [1.5, 11.95, 25.22], [-1.16, 11.98, 25.25], [2.7, 7.65, 25.4], [0.03, 8.21, 25.95], [3.65, 9.98, 26.74], [1.01, 10.5, 27.25], [-1.33, 13.42, 27.39], [1.32, 13.48, 27.44], [2.33, 8.37, 28.86], [-0.33, 8.39, 28.89], [2.61, 11.42, 29.04], [-0.08, 11.87, 29.46], [-1.55, 13.69, 30.61], [4.16, 10.07, 2.08], [5.62, 8.25, 3.24], [8.3, 7.79, 3.66], [4.5, 11.99, 3.82], [7.17, 11.98, 3.84], [6.98, 9.84, 5.27], [4.34, 9.79, 5.31], [5.82, 14.09, 5.45], [8.46, 13.57, 5.95], [4.83, 11.8, 6.78], [7.47, 11.26, 7.3], [4.49, 8.34, 7.45], [7.13, 8.29, 7.47], [6.12, 13.38, 8.91], [8.76, 13.33, 8.92], [5.78, 10.4, 9.05], [8.42, 9.85, 9.58], [4.74, 8.09, 10.49], [7.39, 7.6, 10.89], [8.93, 11.86, 11.05], [6.26, 11.83, 11.07], [6.08, 9.7, 12.51], [8.74, 9.69, 12.54], [5.03, 13.82, 12.75], [7.74, 13.42, 13.03], [8.97, 11.53, 14.36], [6.37, 11.34, 14.41], [6.29, 8.18, 14.56], [8.96, 8.23, 14.64], [7.59, 13.34, 15.85], [4.82, 13.6, 16.37], [5.52, 9.91, 16.36], [8.17, 9.77, 16.72], [8.61, 11.97, 18.07], [6.0, 11.77, 18.04], [7.2, 7.56, 18.24], [10.15, 8.15, 18.19], [8.19, 9.8, 19.52], [5.5, 10.35, 20.0], [8.53, 13.31, 20.19], [5.86, 13.34, 20.19], [6.8, 8.24, 21.61], [9.47, 8.32, 21.6], [7.16, 11.2, 21.79], [4.5, 11.77, 22.27], [8.09, 13.51, 23.09], [5.44, 14.09, 23.66], [9.29, 9.73, 23.76], [6.64, 9.79, 23.81], [6.79, 11.94, 25.22], [4.14, 11.99, 25.25], [7.98, 7.65, 25.4], [5.33, 8.21, 25.93], [8.94, 9.97, 26.74], [6.3, 10.5, 27.25], [3.96, 13.42, 27.39], [6.61, 13.48, 27.44], [7.63, 8.37, 28.86], [4.97, 8.38, 28.89], [7.9, 11.42, 29.05], [5.22, 11.87, 29.46], [3.75, 13.69, 30.61], [3.91, 4.57, 2.04], [1.3, 6.49, 3.43], [1.27, 3.03, 3.59], [3.97, 4.32, 5.49], [3.9, 0.89, 5.66], [1.3, 2.77, 6.99], [0.4, 6.58, 7.18], [3.93, 0.62, 9.11], [3.05, 4.42, 9.26], [0.44, 6.31, 10.58], [0.38, 2.87, 10.75], [3.04, 4.21, 12.66], [3.06, 0.68, 12.91], [0.41, 2.66, 14.14], [-0.4, 6.31, 14.3], [4.66, 0.53, 16.65], [2.78, 4.23, 16.23], [-0.03, 3.01, 18.21], [0.31, 6.2, 18.61], [2.79, 4.34, 19.8], [3.68, 0.57, 20.05], [0.1, 6.53, 21.95], [0.98, 2.75, 22.05], [3.56, 0.84, 23.43], [3.62, 4.26, 23.61], [0.9, 2.98, 25.5], [0.96, 6.42, 25.71], [3.54, 4.52, 27.04], [4.44, 0.73, 27.22], [0.88, 6.65, 29.11], [1.75, 2.88, 29.26], [4.35, 0.95, 30.68], [3.07, 11.8, 2.04], [0.46, 13.72, 3.44], [0.43, 10.26, 3.6], [3.12, 11.56, 5.5], [3.07, 8.12, 5.66], [0.46, 10.01, 7.0], [-0.43, 13.8, 7.2], [3.1, 7.86, 9.08], [2.19, 11.65, 9.29], [-0.42, 13.54, 10.65], [-0.46, 10.1, 10.79], [2.19, 11.41, 12.71], [2.28, 7.93, 12.83], [-0.39, 9.86, 14.26], [-1.34, 13.7, 14.55], [2.1, 7.92, 16.25], [1.97, 11.49, 16.31], [-0.72, 10.19, 18.29], [-0.65, 13.53, 18.41], [1.94, 11.6, 19.81], [2.85, 7.83, 20.02], [-0.76, 13.73, 21.9], [0.16, 9.96, 22.09], [2.73, 8.07, 23.43], [2.78, 11.52, 23.61], [0.06, 10.21, 25.51], [0.1, 13.65, 25.7], [2.7, 11.75, 27.05], [3.6, 7.96, 27.22], [0.04, 13.88, 29.1], [0.91, 10.12, 29.26], [3.5, 8.18, 30.68], [8.36, 11.8, 2.04], [5.76, 13.72, 3.44], [5.72, 10.26, 3.6], [8.42, 11.55, 5.49], [8.36, 8.12, 5.66], [5.76, 10.01, 7.0], [4.86, 13.81, 7.2], [8.38, 7.84, 9.09], [7.49, 11.65, 9.28], [4.89, 13.55, 10.65], [4.83, 10.11, 10.8], [7.48, 11.39, 12.67], [7.49, 7.92, 12.86], [4.9, 9.88, 14.3], [3.94, 13.64, 14.48], [7.42, 7.9, 16.24], [7.1, 11.42, 16.32], [4.52, 10.05, 18.18], [4.65, 13.36, 18.46], [7.2, 11.59, 19.82], [8.04, 7.83, 20.08], [4.54, 13.78, 21.91], [5.42, 9.98, 22.06], [8.01, 8.07, 23.44], [8.08, 11.51, 23.62], [5.36, 10.21, 25.5], [5.4, 13.65, 25.7], [8.0, 11.75, 27.05], [8.9, 7.96, 27.22], [5.33, 13.88, 29.1], [6.2, 10.12, 29.26], [8.8, 8.18, 30.68], [1.79, 1.06, 16.63]], "top_of_the_easiest_route_A": [[3.87, 0.85, 0.01], [1.18, 1.12, 0.36], [-0.11, 6.23, 1.72], [2.53, 6.29, 1.74], [2.33, 3.21, 1.88], [1.91, 6.83, 30.82], [2.95, 2.68, 30.96], [0.32, 2.62, 30.99], [0.76, 4.74, 32.35], [3.45, 4.46, 32.7], [3.03, 8.08, 0.01], [0.34, 8.35, 0.36], [-0.95, 13.46, 1.72], [1.69, 13.52, 1.74], [1.49, 10.44, 1.88], [1.07, 14.06, 30.82], [2.11, 9.91, 30.96], [-0.53, 9.85, 30.99], [-0.08, 11.97, 32.35], [2.61, 11.69, 32.7], [8.32, 8.08, 0.01], [5.64, 8.35, 0.36], [4.35, 13.46, 1.72], [6.98, 13.52, 1.74], [6.78, 10.44, 1.88], [6.36, 14.06, 30.82], [7.4, 9.91, 30.96], [4.77, 9.85, 30.99], [5.22, 11.97, 32.35], [7.9, 11.69, 32.7], [1.39, 6.67, 0.08], [4.88, 0.76, 1.82], [4.46, 4.38, 30.88], [1.81, 3.05, 32.62], [0.55, 13.9, 0.08], [4.03, 8.0, 1.82], [3.61, 11.61, 30.88], [0.97, 10.28, 32.62], [5.84, 13.9, 0.08], [9.33, 8.0, 1.82], [8.91, 11.61, 30.88], [6.26, 10.28, 32.62], [-0.29, 2.84, 2.09], [1.18, 1.02, 3.24], [3.86, 0.56, 3.66], [0.07, 4.76, 3.82], [2.73, 4.74, 3.84], [2.55, 2.61, 5.27], [-0.1, 2.56, 5.31], [1.39, 6.86, 5.46], [4.03, 6.32, 5.96], [0.4, 4.56, 6.78], [3.05, 4.02, 7.31], [0.07, 1.11, 7.44], [2.71, 1.06, 7.47], [1.7, 6.15, 8.93], [4.35, 6.07, 8.96], [1.37, 3.18, 9.05], [4.02, 2.61, 9.61], [0.35, 0.85, 10.44], [2.96, 0.36, 10.84], [4.54, 4.6, 11.09], [1.87, 4.6, 11.1], [1.7, 2.45, 12.49], [4.36, 2.4, 12.63], [0.65, 6.66, 12.82], [3.33, 6.18, 13.1], [4.64, 4.32, 14.31], [2.0, 4.06, 14.45], [1.99, 0.93, 14.53], [4.92, 0.94, 14.85], [3.24, 5.98, 15.88], [0.29, 6.16, 16.33], [1.16, 2.57, 16.39], [3.82, 2.47, 16.71], [4.12, 4.71, 18.08], [1.52, 4.54, 18.05], [2.53, 0.48, 18.3], [5.25, 0.79, 18.33], [3.72, 2.63, 19.6], [1.02, 3.12, 20.0], [3.98, 6.19, 20.09], [1.35, 6.15, 20.17], [2.32, 1.04, 21.61], [4.98, 1.09, 21.62], [2.62, 4.04, 21.81], [-0.03, 4.54, 22.26], [3.61, 6.31, 23.08], [0.95, 6.86, 23.66], [4.8, 2.53, 23.76], [2.15, 2.57, 23.81], [2.31, 4.72, 25.22], [-0.34, 4.77, 25.25], [3.49, 0.44, 25.4], [0.84, 0.99, 25.92], [4.47, 2.75, 26.75], [1.83, 3.27, 27.25], [-0.51, 6.2, 27.39], [2.14, 6.25, 27.43], [3.16, 1.14, 28.86], [0.5, 1.16, 28.89], [3.43, 4.19, 29.05], [0.76, 4.64, 29.46], [-0.71, 6.46, 30.61], [-1.13, 10.07, 2.09], [0.34, 8.25, 3.24], [3.02, 7.78, 3.66], [-0.78, 11.99, 3.82], [1.89, 11.97, 3.84], [1.71, 9.83, 5.27], [-0.94, 9.78, 5.31], [0.55, 14.09, 5.45], [3.18, 13.56, 5.96], [-0.44, 11.79, 6.78], [2.21, 11.23, 7.31], [-0.77, 8.33, 7.46], [1.87, 8.28, 7.49], [0.86, 13.34, 8.88], [3.51, 13.31, 8.93], [0.52, 10.39, 9.04], [3.16, 9.84, 9.62], [-0.5, 8.06, 10.49], [2.18, 7.6, 10.97], [3.68, 11.85, 11.07], [1.04, 11.79, 11.09], [0.88, 9.66, 12.54], [3.53, 9.7, 12.63], [-0.18, 13.8, 12.68], [2.47, 13.42, 13.09], [3.78, 11.59, 14.43], [1.15, 11.38, 14.44], [1.4, 8.22, 14.97], [3.92, 8.15, 14.59], [2.3, 13.42, 15.98], [-0.42, 13.82, 16.37], [0.2, 10.13, 16.44], [3.02, 9.89, 16.59], [3.32, 11.92, 18.07], [0.68, 11.91, 18.07], [1.62, 7.65, 17.94], [4.21, 8.03, 18.23], [2.84, 9.85, 19.47], [0.19, 10.35, 20.02], [3.14, 13.34, 20.17], [0.49, 13.35, 20.22], [1.47, 8.26, 21.59], [4.1, 8.33, 21.57], [1.81, 11.22, 21.8], [-0.86, 11.77, 22.26], [2.76, 13.52, 23.1], [0.11, 14.08, 23.66], [3.96, 9.74, 23.75], [1.3, 9.8, 23.82], [1.46, 11.95, 25.23], [-1.18, 11.99, 25.25], [2.64, 7.67, 25.4], [-0.01, 8.22, 25.92], [3.63, 9.98, 26.74], [0.99, 10.49, 27.25], [-1.35, 13.43, 27.39], [1.3, 13.48, 27.44], [2.32, 8.37, 28.86], [-0.34, 8.39, 28.89], [2.59, 11.42, 29.05], [-0.08, 11.87, 29.46], [-1.55, 13.69, 30.61], [4.16, 10.07, 2.09], [5.64, 8.25, 3.24], [8.31, 7.79, 3.66], [4.52, 11.99, 3.82], [7.19, 11.98, 3.84], [7.0, 9.84, 5.26], [4.36, 9.78, 5.31], [5.85, 14.09, 5.45], [8.49, 13.56, 5.97], [4.86, 11.79, 6.77], [7.5, 11.24, 7.3], [4.51, 8.33, 7.46], [7.16, 8.29, 7.48], [6.16, 13.36, 8.86], [8.82, 13.32, 8.96], [5.81, 10.4, 9.04], [8.46, 9.87, 9.6], [4.81, 8.07, 10.46], [7.45, 7.6, 10.86], [8.99, 11.88, 11.12], [6.32, 11.83, 11.06], [6.15, 9.71, 12.49], [8.82, 9.67, 12.54], [5.04, 13.83, 12.68], [7.73, 13.42, 13.1], [9.02, 11.43, 14.39], [6.47, 11.34, 14.44], [6.45, 8.18, 14.53], [9.05, 8.2, 14.61], [7.53, 13.41, 15.99], [4.86, 13.77, 16.4], [5.61, 9.88, 16.39], [8.26, 9.76, 16.66], [8.59, 11.81, 18.08], [5.97, 11.84, 18.03], [6.96, 7.75, 18.27], [9.6, 8.03, 18.49], [8.16, 9.85, 19.59], [5.46, 10.31, 19.98], [8.44, 13.35, 20.11], [5.78, 13.34, 20.22], [6.75, 8.27, 21.62], [9.43, 8.31, 21.65], [7.07, 11.24, 21.8], [4.44, 11.76, 22.29], [8.06, 13.54, 23.08], [5.41, 14.09, 23.66], [9.24, 9.76, 23.76], [6.6, 9.8, 23.82], [6.76, 11.95, 25.23], [4.12, 11.99, 25.25], [7.94, 7.67, 25.4], [5.29, 8.22, 25.93], [8.92, 9.98, 26.74], [6.28, 10.5, 27.25], [3.94, 13.43, 27.39], [6.59, 13.48, 27.44], [7.61, 8.38, 28.86], [4.95, 8.39, 28.89], [7.89, 11.42, 29.05], [5.21, 11.87, 29.46], [3.75, 13.69, 30.61], [3.92, 4.57, 2.04], [1.32, 6.49, 3.44], [1.28, 3.03, 3.6], [3.99, 4.32, 5.5], [3.93, 0.88, 5.65], [1.33, 2.77, 7.01], [0.45, 6.56, 7.21], [3.99, 0.61, 9.06], [3.08, 4.4, 9.29], [0.51, 6.32, 10.67], [0.43, 2.87, 10.8], [3.12, 4.16, 12.7], [3.08, 0.66, 12.77], [0.54, 2.57, 14.27], [-0.46, 6.16, 14.4], [6.16, 0.91, 16.5], [2.67, 4.11, 16.38], [0.03, 2.8, 18.18], [0.12, 6.08, 18.53], [2.7, 4.39, 19.85], [3.57, 0.6, 20.05], [0.03, 6.55, 21.93], [0.92, 2.76, 22.06], [3.51, 0.86, 23.44], [3.58, 4.3, 23.62], [0.87, 2.99, 25.5], [0.92, 6.43, 25.7], [3.52, 4.53, 27.05], [4.42, 0.74, 27.22], [0.87, 6.65, 29.11], [1.74, 2.89, 29.26], [4.34, 0.95, 30.67], [3.08, 11.8, 2.04], [0.47, 13.72, 3.44], [0.44, 10.26, 3.6], [3.15, 11.55, 5.5], [3.09, 8.11, 5.67], [0.49, 10.0, 7.0], [-0.4, 13.8, 7.2], [3.13, 7.84, 9.13], [2.24, 11.64, 9.28], [-0.35, 13.52, 10.63], [-0.39, 10.08, 10.78], [2.31, 11.42, 12.71], [2.34, 7.92, 12.98], [-0.31, 9.96, 14.16], [-1.16, 13.59, 14.42], [3.08, 7.85, 16.47], [1.88, 11.51, 16.37], [-0.87, 10.31, 18.33], [-0.66, 13.58, 18.45], [1.9, 11.64, 19.83], [2.73, 7.9, 20.0], [-0.81, 13.78, 21.9], [0.09, 9.99, 22.08], [2.67, 8.09, 23.42], [2.74, 11.52, 23.61], [0.03, 10.22, 25.51], [0.08, 13.66, 25.7], [2.68, 11.76, 27.05], [3.58, 7.97, 27.21], [0.03, 13.88, 29.11], [0.9, 10.12, 29.27], [3.5, 8.18, 30.67], [8.37, 11.8, 2.04], [5.76, 13.72, 3.43], [5.74, 10.26, 3.6], [8.44, 11.55, 5.49], [8.38, 8.12, 5.66], [5.78, 10.0, 7.0], [4.89, 13.8, 7.19], [8.43, 7.85, 9.09], [7.53, 11.65, 9.27], [4.91, 13.53, 10.61], [4.88, 10.09, 10.79], [7.54, 11.35, 12.66], [7.62, 7.92, 12.84], [5.01, 9.92, 14.28], [4.02, 13.67, 14.51], [7.45, 7.91, 16.27], [7.14, 11.41, 16.38], [4.51, 10.22, 18.16], [4.56, 13.56, 18.47], [7.15, 11.58, 19.82], [8.04, 7.86, 20.02], [4.49, 13.76, 21.91], [5.38, 9.98, 22.07], [7.97, 8.08, 23.42], [8.03, 11.52, 23.61], [5.33, 10.22, 25.5], [5.38, 13.66, 25.7], [7.97, 11.76, 27.05], [8.87, 7.97, 27.21], [5.32, 13.88, 29.11], [6.19, 10.12, 29.26], [8.79, 8.18, 30.67], [2.87, 0.62, 16.32]]}, "run_times": ["search for forms and paths on the learned potential PET-MAD (325 atoms): 14,361 s on 16 vCPUs (Intel Xeon).", "r²SCAN relaxations of forms, paths and saddles in the DFT code, 56 runs (325 atoms): 18 to 513 s each on one H100.", "search for forms and paths on the learned potential PET-MAD, 12 runs (241 to 325 atoms): 3 to 13,495 s each on 8 vCPUs (AMD EPYC, Intel Xeon).", "r²SCAN single point, with a search for lower electronic states, in the DFT code, 26 runs (240 to 325 atoms): 26 to 64 s each on one H100.", "HSE06 stresses of the perfect crystal, for its lattice, in the DFT code (12 atoms): 42 s on 16 vCPUs (AMD EPYC).", "HSE06 single point, with a search for lower electronic states, in the DFT code, 6 runs (241 to 325 atoms): 81 to 155 s each on one H100.", "r²SCAN electronic permittivity of the perfect crystal (12 atoms): 29 s on 16 vCPUs (AMD EPYC).", "DD-PBE0 stresses of the perfect crystal, for its lattice, in the DFT code (12 atoms): 34 s on 16 vCPUs (AMD EPYC).", "DD-PBE0 single point, with a search for lower electronic states, in the DFT code, 6 runs (241 to 325 atoms): 94 to 180 s each on one H100.", "PBEsol stresses of the perfect crystal, for its lattice, in the DFT code (12 atoms): 10 s on 16 vCPUs (AMD EPYC).", "PBEsol single point, with a search for lower electronic states, in the DFT code, 6 runs (241 to 325 atoms): 16 to 30 s each on one H100.", "r²SCAN single point, with a search for lower electronic states, in the DFT code (324 atoms): 47 s on one H200.", "HSE06 single point, with a search for lower electronic states, in the DFT code, 2 runs (240 to 324 atoms): 86 to 142 s each on one H200.", "DD-PBE0 single point, with a search for lower electronic states, in the DFT code, 2 runs (240 to 324 atoms): 99 to 173 s each on one H200.", "PBEsol single point, with a search for lower electronic states, in the DFT code, 2 runs (240 to 324 atoms): 21 to 27 s each on one H200.", "r²SCAN band edges of the perfect crystal (12 atoms): 5 s on 16 vCPUs (AMD EPYC).", "HSE06 band edges of the perfect crystal (12 atoms): 14 s on 16 vCPUs (AMD EPYC).", "DD-PBE0 band edges of the perfect crystal (12 atoms): 16 s on 16 vCPUs (AMD EPYC).", "PBEsol band edges of the perfect crystal (12 atoms): 4 s on 16 vCPUs (AMD EPYC).", "r²SCAN relaxations of forms, paths and saddles in the DFT code, 42 runs (241 atoms): 175 to 5,480 s each on 16 vCPUs (AMD EPYC 9755, Intel Xeon 6975P-C, Intel Xeon Platinum 8375C, Intel Xeon Platinum 8488C)."]}